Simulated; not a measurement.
{"formula": "Na3TiCl6", "space_group": "P2_1/c", "property": "orbital make-up of the electronic states", "method": {"name": "r²SCAN+U (U = 1.4 eV on Ti), with Löwdin's projections of the states", "program": "our DFT code", "known_error": "In our tests on eleven compounds of Cr to Ni, VASP's U, which acts on other orbitals than our DFT code's, gave the d states 1 to 9 points more of the valence edge, in one made the lowest empty state another band's, and moved the d states' centre up by up to 0.4 eV and the anion's p down by up to 0.6 in the five where those were compared, while another choice of orbitals often changes a share by 10 to 60% of itself."}, "notes": ["Our DFT code projects the states on free atoms' orbitals, made orthogonal by Löwdin's method, and our own script averages over energy, so counts and shares are approximate.", "A shell's centre is the mean energy of the middle 80% of its filled states, over all its element's atoms, and its marks are the means around their 10% and 90% points. Its count includes its share of the bonds, so a formally empty shell has one too.", "Energies are from the valence-band top, and states are counted down to −17 eV. A shell may have gaps between its marks, so its centre is a mean and needn't be a level. Weight in a distant band can pull a mark far out, and the centre too.", "The U lowers the filled states of the shell that it acts on and raises the empty ones, so these figures depend on its size.", "The shares of the highest filled and the lowest empty state are means over any states that are degenerate with them. Those within 0.3 eV can differ, since a flatter band nearby can outweigh that state.", "The rest of the states lies in shells that aren't named, such as most elements' outer s, or in no orbital, as between the atoms. Most metals' empty p shells aren't projected on, so their neighbours' counts and shares take in part of that weight.", "The remaining notes are on the crystal's structure and ground state.", "In our tests on five chlorides and bromides, the gap in r²SCAN with a U was up to 1.5 eV too narrow.", "r²SCAN+U can choose the wrong magnetic order, or give one to a crystal that really has none.", "A U can give moments to a compound with one d electron that really has none, as it does the metal SrVO₃, and VO₂, whose ions really pair."], "caution": "The crystal's structure or ground state is in some doubt; see the notes after the results.", "structure": {"cell": {"a": 6.637, "b": 7.084, "c": 11.769, "beta": 123.78}, "sites": [["Na", "2a", 0, 0, 0], ["Na", "4e", 0.2099, 0.0857, 0.7445], ["Ti", "2d", 0.5, 0, 0.5], ["Cl", "4e", 0.1343, 0.1775, 0.4356], ["Cl", "4e", 0.2665, 0.7074, 0.4295], ["Cl", "4e", 0.4057, 0.0509, 0.2696]], "relaxed_in": "r²SCAN+U (U = 1.4 eV on Ti)", "starting_structure": "a calculated one from the Materials Project"}, "values": {"filled_shells": {"Ti 3d": {"electrons_per_atom": 2.4, "centre_eV": -2.52, "lower_mark_eV": null, "upper_mark_eV": -0.1}, "Cl 3p": {"electrons_per_atom": 5.6, "centre_eV": -2.91, "lower_mark_eV": -4.1, "upper_mark_eV": -1.9}}, "shares_within_0.3_eV_of_the_valence_band_top_percent": {"Ti 3d": 77, "Cl 3p": 21, "the rest": 2}, "shares_within_0.3_eV_of_the_conduction_band_bottom_percent": {"Ti 3d": 87, "Cl 3p": 10, "the rest": 3}, "shares_of_the_highest_filled_state_percent": {"Ti 3d": 75, "Cl 3p": 24, "the rest": 1}, "shares_of_the_lowest_empty_state_percent": {"Ti 3d": 87, "Cl 3p": 9, "the rest": 4}, "other_spins_edge_below_the_valence_band_top_eV": 1.73, "other_spins_edge_above_the_conduction_band_bottom_eV": 0.66, "top_and_bottom_have_opposite_spins": false}, "ground_state": {"method": "r²SCAN+U", "program": "our DFT code", "energy_above_hull_meV_per_atom": 2, "magnetic_order": "ferromagnetic", "kind_of_order_is_decided_in_this_method": false}, "notes_on_the_results": {"notes": ["Part of Ti 3d lies far down, among the s bands, which pull its lower mark down to −7.0 eV, so that isn't given as a value.", "The remaining notes are on the crystal's structure and ground state.", "The magnetic order is undecided, since the lowest states are too close to rank with confidence.", "The gap depends on the order: in r²SCAN+U and on the same k-points, another state, with opposed spins and no net moment, has a gap that is 0.12 eV wider.", "The electrons with a U may settle in several states, and this is the lowest that a search found in this cell."]}, "run_times": {"this_property": ["Our DFT code, r²SCAN+U single point with density of states (20 atoms, 48 k-points, 432-point k-mesh for the density of states, spin-polarised): 77 s on 16 vCPUs (AMD EPYC)."]}}